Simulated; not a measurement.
{"formula": "BaAg6Se4", "space_group": "P-6m2", "property": "plasma frequency and Fermi velocity", "method": {"name": "r²SCAN", "program": "The DFT code and BoltzTraP2 26.3.1", "known_error": "In our tests on 28 metals, its plasma frequencies missed the measured ones by 13% in the median and were mostly too high, most of all in the magnets Fe and FeSn, at 1.7 and 2.6 times the measured."}, "notes": ["The remaining notes are on the crystal's structure and ground state.", "r²SCAN puts Cu's and Ag's filled d levels too high, so such a compound's gap is typically 0.6 to 1.1 eV too narrow, and can close."], "caution": "Some of these results are doubtful; see the notes after them.", "structure": {"cell": {"a": 8.148, "c": 4.26}, "sites": [["Ag", "3j", 0.5459, 0.4541, 0], ["Ag", "3k", 0.2064, 0.7936, 0.5], ["Ba", "1a", 0, 0, 0], ["Se", "1c", "1/3", "2/3", 0], ["Se", "3k", 0.8221, 0.1779, 0.5]], "relaxed_in": "r²SCAN", "starting_structure": "a calculated one from the Alexandria database"}, "values": {"plasma_frequency_eV": null, "rms_fermi_velocity_1e5_m_per_s": null, "resistivity_times_mean_free_path_1e-16_ohm_m2": null}, "ground_state": {"method": "r²SCAN", "program": "dft", "energy_above_hull_meV_per_atom": 70, "magnetic_order": "none"}, "notes_on_the_results": {"notes": ["BoltzTraP2 interpolated the bands from 228 irreducible k-points. The sums over the Fermi surface are at 300 K, without spin–orbit coupling. The plasma frequency is Drude's, unscreened. All electrons are taken to have one mean free path λ, which isn't calculated. Correlations that make electrons heavier are left out. The figures below failed a check, so they are only a guide, and aren't given as values.", "The plasma frequency is 0.54 eV in the ab plane and 0.62 along c, with a root mean square of 0.56. The root-mean-square velocity is 3.94 × 10⁵ m/s. On their own k-mesh, these sums have 0.017 states per eV and atom at the Fermi level.", "The resistivity times λ is 728 × 10⁻¹⁶ Ω m² in the ab plane and 679 along c, with a harmonic mean of 711.", "With under 0.02 states per eV and atom at the Fermi level the sums are unsure, since the k-meshes may miss or misjudge such small pockets of carriers.", "The remaining notes are on the crystal's structure and ground state.", "Another structure of this formula, one from Alexandria in space group I4/mmm, lies 28 meV per atom below the crystal."]}, "run_times": {"this_property": ["r²SCAN single point with band energies (11 atoms, 225 k-points, bands at 42 k-points): 41 s on 4 vCPUs (Intel Xeon).", "r²SCAN single point with band energies, 4 runs (11 atoms, 225 k-points): from 18 s (bands at 90 k-points) to 40 s (bands at 228 k-points) on 16 vCPUs (Intel Xeon), summing to 2.0 min.", "BoltzTraP2, band interpolation and Boltzmann transport, 3 runs (11 atoms, 4 bands): from 3 s (42 irreducible k-points) to 5 s (228 irreducible k-points) on 4 vCPUs (AMD EPYC), summing to 11 s.", "Together these used 35 vCPU-minutes."]}}